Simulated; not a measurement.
{"formula": "Zr2WSi2", "space_group": "P4/mbm", "property": "surface energy and work function", "of": {"face": "(1 0 0)", "termination": "half a plane of W, with Si at 0.86 Å beneath it as cut"}, "method": {"name": "r²SCAN on a slab", "program": "dft", "known_error": "In our r²SCAN tests, work functions were 0.2 eV too low on average and up to 0.7 (37 faces of 16 crystals), and five elements' mean surface energies within 21% of measurement; compounds' are untested."}, "notes": ["The surface stress is rough: in our test on one face of a metal, it went from 0.8 to 1.9 N/m with the mesh and the thickness.", "The cut leaves half of one plane on each side, and a face that ends in a whole plane can have very different values.", "The slab is bare and stoichiometric. A learned potential (PET-OMat) chose its cut and starting positions, from which r²SCAN relaxed it. A reconstruction may have been missed, and no other thickness was tried.", "The values leave out spin–orbit coupling."], "values": {"surface_energy_J_per_m2": 2.51, "work_function_eV": 4.0, "tensile_surface_stress_averaged_over_directions_N_per_m": 1.2, "outer_atoms_move_out_from_slab_middle_A": {"W": -0.29}}, "structure": {"cell": {"a": 6.699, "c": 3.794}, "sites": [["Zr", "4g", 0.1748, 0.6748, 0], ["W", "2b", 0, 0, 0.5], ["Si", "4h", 0.372, 0.872, 0.5]], "relaxed_in": "r²SCAN", "starting_structure": "a calculated one from the Alexandria database", "slab": {"atoms": 40, "thickness_A": 13.4, "surface_cell": {"a": 3.79, "b": 13.4, "gamma": 90.0}}}, "ground_state": {"method": "r²SCAN", "program": "dft", "energy_above_hull_meV_per_atom": 27, "magnetic_order": "none"}, "notes_on_the_results": {"notes": ["The cut breaks 15.7 Zr–Si (2.79 Å), 15.7 Zr–W (3.12 Å), 11.8 Zr–Zr (3.31 to 3.50 Å), 7.9 W–Si (2.64 Å) and 3.9 Si–Si (2.42 Å) bonds per nm², for the two new faces together.", "Another cut of this face gives 2.65 J/m²."]}, "run_times": {"this_property": ["The learned potential PET-OMat, first guess at the structure, which DFT may not use (10 atoms): 7 s on 4 vCPUs (Intel Xeon).", "The learned potential PET-OMat, screening and relaxations of candidate slabs, 3 runs (at most 112 atoms): from 28 s (1 face) to 3.8 min (11 faces) on 16 vCPUs, summing to 5.1 min.", "r²SCAN relaxation in a fixed cell (50 atoms, 24 k-points, cell with vacuum, 5 steps): 5 s on one H100 GPU.", "r²SCAN relaxation in a fixed cell, 4 runs (cell with vacuum): from 28 s (20 atoms, 60 k-points, 5 steps) to 65 s (60 atoms, 20 k-points, 5 steps) on 16 vCPUs, summing to 2.9 min.", "r²SCAN single point, 9 runs: from 12 s (10 atoms, 1,350 k-points) to 71 s (60 atoms, 48 k-points, cell with vacuum) on 16 vCPUs (AMD EPYC), summing to 5.4 min.", "r²SCAN single point (10 atoms, 1,404 k-points): 1.7 min on 4 vCPUs (Intel Xeon 6975P-C).", "Together these used 3.7 vCPU-hours and 5 s of an H100.", "These runs were for 5 cuts of its faces together."]}}